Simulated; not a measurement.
{"formula": "In2TiO5", "space_group": "Cmcm", "property": "band gap", "method": {"name": "HSE06, without phonons or spin–orbit coupling, but for the values that name the coupling", "program": "dft"}, "notes": ["HSE06's band edges were sought on its k-mesh, at points where the ground state's bands lie at or near their edges, and where its own levels pointed to a narrower gap. So a place that symmetry doesn't fix is usually taken from those bands, and is only rough.", "Coordinates of k are in the reciprocal axes of the conventional cell."], "caution": "The crystal's structure or ground state is in some doubt; see the notes after the results.", "structure": {"cell": {"a": 3.903, "b": 10.607, "c": 10.314}, "sites": [["In", "8f", 0, 0.1411, 0.0684], ["Ti", "4c", 0, 0.829, 0.25], ["O", "4c", 0, 0.2719, 0.25], ["O", "8f", 0, 0.05, 0.6221], ["O", "8f", 0, 0.2974, 0.5892]], "relaxed_in": "r²SCAN", "starting_structure": "a calculated one from the Open Quantum Materials Database"}, "values": {"band_gap_eV": 4.17, "gap_type": "indirect", "valence_top_at": "near k = (0.52, 0, 0)", "conduction_bottom_at": "Γ", "least_direct_gap_eV": 4.48, "least_direct_gap_at": "Γ", "band_gap_with_spin_orbit_eV": 4.17}, "ground_state": {"method": "r²SCAN", "program": "dft", "energy_above_hull_meV_per_atom": 66, "band_gap_eV": 3.18, "magnetic_order": "none"}, "notes_on_the_results": {"notes": ["Spin–orbit coupling doesn't change the gap in r²SCAN on this structure, and so is taken not to change HSE06's.", "The remaining notes are on the crystal's structure and ground state.", "Another structure of this formula, one from the Materials Project in space group Pnma, lies 65 meV per atom below the crystal."], "on_the_method": {"known_error": "In our tests on 35 oxides of early transition metals to which it gave over 4 eV, HSE06's gap was always wider than the measured one, mostly an edge of absorption, by 1.0 eV on average."}}, "run_times": {"this_property": ["HSE06 single point with band energies (16 atoms, 24 k-points, bands at 5 k-points): 20 s on 16 vCPUs (AMD EPYC).", "r²SCAN+SOC single point with band energies (16 atoms, 48 k-points, with a search for the band edges over many further k-points): 15 s on 16 vCPUs (AMD EPYC).", "Together these used 9.3 vCPU-minutes.", "Of these, the runs added for a study of the band edges with spin–orbit coupling (methods run: r²SCAN+SOC) used 4.0 vCPU-minutes.", "A calculation may also rest on runs that weren't added for it."]}}